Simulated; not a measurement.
{"fragment": "NH2NH", "formula": "H3N2", "covered_by": "(EtCp)*, 3 in the cell, or 1.9 a nm²", "abbreviations": {"EtCp": "ethylcyclopentadienyl, C7H9"}, "face": "Ru(0001)", "about": "Part of a network of reactions for the thermal atomic layer deposition of Ru on itself. The slab was cut from the crystal at rev-vdW-DF2's lattice (a = 2.711, c = 4.276 Å), and is 6.4 Å thick, with its lowest 50% of atoms held. In rev-vdW-DF2's tests of this slab with Cl, CO and an adatom, a finer k-mesh than the energies' moved an energy of adsorption by up to 0.01 eV (0.5%), a wider cell (where the site was the same) by 0.01 eV (0.6%), and more held layers by 0.07 eV (3.3%), where the percentages are of those energies' mean size.", "method": "Plane-wave PAW DFT in our DFT code. rev-vdW-DF2 made the structures and vibrations, from starts that learned potentials proposed, and r²SCAN+rVV10, optB88-vdW and RPBE are single points on those structures. optB88-vdW is close kin to rev-vdW-DF2, so their agreement shows little. RPBE has no dispersion, so it binds large fragments too weakly, to the slab and to each other. A star marks what is adsorbed. Energies are electronic, with no zero-point energy unless they say so. PET-MAD ran with D3 dispersion. The slab is Ru100, with its lowest 50 atoms held, in a cell of 1.59 nm² by 25 Å, with a dipole correction. Its k-mesh is 2×2 shifted for structures and 3×3 shifted for energies, which are extrapolated from a Gaussian smearing of 0.2 eV. Each energy had a search for lower electronic states. rev-vdW-DF2's also tested for a magnet, and the other methods have spin only where it found one. In a bond or a structure the slab's atoms are marked (s) and the layer's (l), and z is from the slab's highest atom under the layer alone. Atoms count as bonded within 1.22 times the sum of their covalent radii plus 0.1 Å, and hollows of different stacking aren't told apart. Wavenumbers are with the slab held still, so by the reduced mass the stretch of a bond to one of its atoms is too low, by up to about half where that atom is much the lighter. The layer is held still too, so the stretch of a heavy atom's bond to one of its light atoms can be several times too low. The layer's copies are spectators, and whatever the equation names is added to them. Every structure has that same count, which stay whole on the slab but are arranged anew, and its energy is taken against the layer alone, as its own search arranged it, which needn't be the lowest way. What is added can squeeze the spectators into the rest of a small cell, which can cost more than on a wide face at this coverage. Only a metal atom that is added, bare or in a complex, may bond to spectators, and not if one of its ligands is their like. Any other bond to one counts as another species, and so as another step. Whether such a layer would form, or last at a process's temperature, isn't tested here.", "the_layer_alone_in_rev-vdW-DF2": {"copies_by_their_bonds": {"C to 1 Ru (×4); C to 2 Ru": 2, "C to 1 Ru (×5)": 1}}, "known_errors": ["Against 9 binding energies of H, O and small molecules on Ru, Rh and Ir, derived from measurements, the mean absolute error was 0.33 eV (29% of the mean size) in rev-vdW-DF2, 0.49 (43%) in r²SCAN+rVV10, 0.33 (29%) in optB88-vdW and 0.29 (25%) in RPBE. In rev-vdW-DF2, all of them were too strong. RPBE's error is mostly that of NH₃ and two alkanes, which it binds too weakly or not at all. In rev-vdW-DF2, 7 differences between them of over 0.2 eV (0.61 on average) were 25% off, and 100% had the right sign. So rev-vdW-DF2 missed our pass mark (0.2 eV and 25%, with differences under 50% off and 85% right in sign). Trends between faces are barely tested. No measured case had a halogen, a precursor or a large ligand, or was on Mo or a compound.", "That check is of clean faces. Among spectators only two values were checked, water's binding among O on Ru and CO's barrier to burning among O on Rh (with 0.44 of a layer, against the measured 0.5), and the mean absolute error was 0.18 eV (20% of the mean size) in rev-vdW-DF2, 0.33 (37%) in r²SCAN+rVV10, 0.18 (21%) in optB88-vdW and 0.27 (30%) in RPBE. These are too few for a pass.", "A lower arrangement may exist. A fragment that is no step's reactant has seldom had such a start.", "Of 161 random states and tops on covered faces, a search twice as long from another seed found one lower by over 0.1 eV for 29 (18%), by 1.12 eV at most, and only a higher one for 25. It found one for 1 of the 2 that had none.", "In 14 random cases with no spin in the narrower cells, VASP's r²SCAN+rVV10 gave the saddles' heights over their two ends within 0.008 eV of this program's on average (1.0% of their mean size), and 0.04 eV at worst."], "search": "The learned potential PET-MAD relaxed 73 starts, and then 64 changes to the lowest. Another learned potential relaxed the lowest again. DFT relaxed 4 of the proposed structures.", "reaction": "2 NH3(g) → NH2NH* + 1.5 H2(g)", "its_energy_eV": {"covered": {"rev-vdW-DF2": 0.45, "r²SCAN+rVV10": 0.49, "optB88-vdW": 0.46, "RPBE": 1.62, "range": "1.17 eV, 155% of their mean size (0.04 eV without RPBE)", "signs": "agree"}, "clean": {"rev-vdW-DF2": 0.04, "r²SCAN+rVV10": 0.05, "optB88-vdW": 0.08, "RPBE": 1.09}}, "rise_from_the_clean_face_eV": {"rev-vdW-DF2": 0.41, "r²SCAN+rVV10": 0.44, "optB88-vdW": 0.38, "RPBE": 0.53, "range": "0.15 eV, 34% of their mean size (0.06 eV without RPBE)", "signs": "agree"}, "in_rev-vdW-DF2": {"bonded": "N to 2 Ru; N to 1 Ru", "bonded_on_the_clean_face": "N to 2 Ru; N to 1 Ru", "bonds_to_the_slab_Å": {"N1–Ru(s)": [2.12, 2.13], "N3–Ru(s)": [2.18]}, "own_bonds_Å": {"N1–H2": 1.03, "N1–N3": 1.45, "N3–H4": 1.03, "N3–H5": 1.03}, "bader_charge_e": -0.32, "bader_charges_e": {"N1": -0.71, "H2": 0.34, "N3": -0.69, "H4": 0.36, "H5": 0.37}, "work_function_eV": {"the_layer_alone": 3.76, "with_it": 3.46}, "wavenumbers_cm-1": "204 230 335 369 464 593 677 874 1024 1190 1285 1542 3252 3270 3345", "to_the_nearest_spectators_Å": ["H4–H(l) 2.25", "H2–H(l) 2.27", "H5–H(l) 2.30"], "structure_Å": "N1 0.00 0.00 1.56; H2 -0.52 0.32 2.39; N3 1.22 -0.69 1.94; H4 1.01 -1.53 2.49; H5 1.86 -0.07 2.45; Ru(s) 0.44 1.26 -0.09; Ru(s) -0.87 -1.04 -0.08; Ru(s) 1.85 -1.06 -0.12; H(l) 0.17 -3.61 2.30; H(l) -2.78 0.22 2.41; H(l) 1.28 2.13 2.76"}, "notes": ["Some of the clean face's values are from a cell of another width."], "run_times": ["a search for a fragment's layers with the learned potential PET-MAD (244 atoms): 4,527 s on 16 vCPUs (AMD EPYC).", "anneals by molecular dynamics, and relaxations with a learned potential, and not DFT (148 atoms): 138 s on one shared H100.", "relaxations with a learned potential, and not DFT, 2 runs (148 to 153 atoms): 2 s each on one shared H100.", "rev-vdW-DF2 relaxation of a slab in our DFT code, 8 runs (148 to 153 atoms): 525 to 1,240 s each on 16 vCPUs (AMD EPYC, Intel Xeon).", "rev-vdW-DF2 single point on a slab in our DFT code, with a search for lower electronic states, 4 runs (148 to 153 atoms): 71 to 922 s each on 16 vCPUs (AMD EPYC).", "a search for a fragment's poses with the learned potential PET-MAD (105 atoms): 155 s on 16 vCPUs (AMD EPYC).", "a search for a fragment's poses among spectators with the learned potential PET-MAD (153 atoms): 694 s on 16 vCPUs (AMD EPYC).", "r²SCAN+rVV10 single point on a slab in our DFT code, with a search for lower electronic states, 2 runs (148 to 153 atoms): 371 to 1,194 s each on 16 vCPUs (AMD EPYC).", "optB88-vdW single point on a slab in our DFT code, with a search for lower electronic states, 2 runs (148 to 153 atoms): 125 to 160 s each on 16 vCPUs (AMD EPYC, Intel Xeon).", "RPBE single point on a slab in our DFT code, with a search for lower electronic states, 2 runs (148 to 153 atoms): 92 to 97 s each on 16 vCPUs (AMD EPYC).", "rev-vdW-DF2 force constants of an adsorbate by finite differences in our DFT code (153 atoms): 1,196 s on 16 vCPUs (AMD EPYC)."]}